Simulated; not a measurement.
{"formula": "Na2TiV2Se6", "space_group": "P-1", "property": "Bader charges", "method": {"name": "r²SCAN, with Bader's analysis of the density", "program": "our DFT code", "known_error": "In our tests on over 100 crystals, our DFT code's and VASP's mean charges of an element differed by 0.01 e in the median, and by about 0.3 e at most, in perchlorates, where our DFT code's match a calculation with all the electrons."}, "notes": ["A Bader charge is not an oxidation state: in a salt it's usually smaller, and in an alloy it also counts how the atoms share the space.", "Our own script averages the atoms' charges, and gives any maximum of the density on a bond between two like atoms of a non-metal or metalloid to those atoms.", "The remaining notes are on the crystal's structure and ground state.", "r²SCAN can choose the wrong magnetic order, or give one to a crystal that really has none."], "caution": "The crystal's structure or ground state is in some doubt; see the notes after the results.", "structure": {"cell": {"a": 6.332, "b": 7.389, "c": 10.904, "alpha": 105.26, "beta": 90.81, "gamma": 97.07}, "sites": [["Na", "2i", 0.0115, 0.4972, 0.3372], ["Na", "2i", 0.4867, 0.5015, 0.1616], ["Ti", "2i", 0.2531, 0.0002, 0.252], ["V", "2i", 0.2429, 0.0018, 0.9011], ["V", "2i", 0.2551, 0.9993, 0.5988], ["Se", "2i", 0.1138, 0.2196, 0.7889], ["Se", "2i", 0.1151, 0.2035, 0.1162], ["Se", "2i", 0.1179, 0.2015, 0.4546], ["Se", "2i", 0.3822, 0.8005, 0.0457], ["Se", "2i", 0.3838, 0.7947, 0.3836], ["Se", "2i", 0.3864, 0.7804, 0.7106]], "relaxed_in": "r²SCAN", "starting_structure": "a calculated one, made by putting other elements into a structure from the Materials Project or the Crystallography Open Database and relaxing it with the learned potential PET-OMat"}, "values": {"mean_charges_e": {"Na": 0.86, "Ti": 1.74, "V": 1.4, "Se": -1.04}, "mean_basin_volumes_Å3": {"Na": 9.6, "Ti": 9.7, "V": 10.6, "Se": 32.2}}, "ground_state": {"method": "r²SCAN", "program": "our DFT code", "energy_above_hull_meV_per_atom": 0, "magnetic_order": "ferromagnetic", "kind_of_order_is_decided_in_this_method": false}, "notes_on_the_results": {"notes": ["The remaining notes are on the crystal's structure and ground state.", "The crystal's relaxation began in space group C2/m with 11 atoms in the primitive cell, and didn't keep that symmetry.", "The magnetic order is undecided, since an order that lay near or below parallel spins in rougher runs has no final run on this structure.", "Calculated moments can open a gap as narrow as this crystal's in one that is really a metal, as r²SCAN's do in TaSe₂, though a real gap may also be wider."]}, "run_times": {"this_property": ["Our DFT code, r²SCAN single point with Bader charges (44 atoms, 128 k-points, spin-polarised): 12 min on 32 vCPUs (Intel Xeon)."]}}